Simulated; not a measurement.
{"formula": "CaNi5Sn3", "space_group": "Cmcm", "property": "relaxed structure and formation energy", "method": {"name": "r²SCAN", "program": "dft", "known_error": "On alloys and other crystals with few anions or none in our tests, it missed measured formation enthalpies by 0.05 eV per atom and volumes by 1.5% on average. Its competing phases and elements may have used any of our builds. Put on one zero, their energies agreed within 0.13 meV per atom in nine of ten, but about one magnetic run in fifty ended in another state."}, "notes": ["The values with spin–orbit coupling rest on a further run, with no atom moved. All the others leave it out.", "The hull is built from a list of measured and predicted phases of these elements, in the same method. Most of those were relaxed by a learned potential and then loosely by DFT, which in a few left the potential's cell as it was.", "In our tests the cohesive energies of 22 transition metals missed by 0.4 eV per atom on average, and a compound carries its elements' errors in proportion.", "The states at the Fermi level are averaged over about 0.1 eV.", "A label such as Ni1 counts that element's sites, in the structure's order.", "The formation energy is relative to fcc Ca, ferromagnetic fcc Ni and grey Sn.", "Our list of phases has no other structure of this formula, so none was compared.", "r²SCAN puts grey tin, the reference for Sn, about 0.1 eV per atom too far below white tin, the metal (against the real difference in Mehl et al., arXiv:2010.07168). So a metal's formation energy can be about 0.1 eV too high for each Sn atom, as our fit to measured intermetallics also finds, with a wide scatter. That changes its energy above the hull only where elemental Sn is a competing phase."], "caution": "Some of these results are doubtful; see the notes after them.", "values": {"formation_energy_eV_per_atom": -0.217, "energy_above_hull_meV_per_atom": 85, "cohesive_energy_eV_per_atom": 4.12, "band_gap_eV": 0.0, "states_at_fermi_level_per_eV_per_atom": 0.58, "unenhanced_sommerfeld_coefficient_mJ_per_K2_per_mol_of_atoms": 1.37, "density_g_per_cm3": 7.42, "volume_Å3_per_atom": 17.16, "magnetic_order": "none", "formation_energy_with_spin_orbit_eV_per_atom": -0.216, "band_gap_with_spin_orbit_eV": 0.0, "states_at_fermi_level_with_spin_orbit_per_eV_per_atom": 0.58, "dimensions_of_bonding": 3, "is_polar": false, "nearest_neighbours_Å": {"Ni–Sn": 2.46, "Ni–Ni": 2.47, "Ca–Ni": 3.12}, "neighbours": {"Ca": "6 Ni (2 at 3.12 and 4 at 3.13 Å) and 9 Sn (6 at 3.30 to 3.33 and 3 at 3.91 to 3.97 Å) [2 more Ni at 3.75 Å]", "Ni1": "6 Ni (2 at 2.47 and 4 at 2.63 Å) and 6 Sn (4 at 2.77 and 2 at 3.00 Å)", "Ni2": "3 Ni (1 at 2.47 and 2 at 2.76 Å), 4 Sn (1 at 2.48 and 3 at 2.60 Å) and 2 Ca at 3.13 Å", "Ni3": "4 Sn (2 at 2.46, 1 at 2.48 and 1 at 2.50 Å), 5 Ni (2 at 2.63, 1 at 2.73 and 2 at 2.76 Å) and 1 Ca at 3.12 Å", "Sn1": "8 Ni (4 at 2.46, 2 at 2.60 and 2 at 3.00 Å), 3 Ca (2 at 3.33 and 1 at 3.91 Å) and 4 Sn at 3.92 Å", "Sn2": "7 Ni at 2.48 to 2.77 Å and 2 Ca at 3.30 Å"}, "shortest_distances_of_other_pairs_Å": {"Sn–Sn": 3.73}, "lowest_mixture_of_other_formulas": [{"formula": "CaNi4Sn2", "space_group": "I4/mcm", "share_of_atoms": 0.622, "formation_energy_eV_per_atom": -0.316, "structure_is_from": "the Materials Project"}, {"formula": "Ni3Sn2", "space_group": "Pnma", "share_of_atoms": 0.333, "formation_energy_eV_per_atom": -0.215, "structure_is_from": "the Materials Project"}, {"formula": "CaSn", "space_group": "Cmcm", "share_of_atoms": 0.044, "formation_energy_eV_per_atom": -0.75, "structure_is_from": "the Materials Project"}], "energy_above_that_mixture_meV_per_atom": 85}, "structure": {"cell": {"a": 4.086, "b": 13.086, "c": 11.552}, "sites": [["Ca", "4c", 0, 0.2374, 0.25], ["Ni", "4a", 0, 0, 0], ["Ni", "8f", 0, 0.1787, 0.568], ["Ni", "8f", 0, 0.4515, 0.1317], ["Sn", "4c", 0, 0.9386, 0.25], ["Sn", "8f", 0, 0.3678, 0.5604]], "relaxed_in": "r²SCAN", "before_relaxation": {"source": "a guess, made by putting other elements into a known structure and scaling its cell", "space_group": "Cmcm", "cell": {"a": 3.952, "b": 12.645, "c": 12.447}, "sites": [["Ca", "4c", 0, 0.1636, 0.25], ["Ni", "4a", 0, 0, 0], ["Ni", "8f", 0, 0.1959, 0.5658], ["Ni", "8f", 0, 0.4478, 0.1443], ["Sn", "4c", 0, 0.8921, 0.25], ["Sn", "8f", 0, 0.3826, 0.5402]]}}, "notes_on_the_results": {"notes": ["DFT reaches this structure both by itself and after a learned potential has taken the relaxation's first steps. No distortion of lower symmetry was looked for, except any that an order of spins or orbitals brings, so the crystal may be unstable against one.", "The crystal's relaxation moved far from the starting structure.", "No lower state came from starting with parallel or opposed spins."]}, "run_times": {"relaxation_and_ground_state": ["The learned potential PET-OMat, first guess at the structure, which DFT may not use (18 atoms): 11 s on 4 vCPUs (AMD EPYC).", "r²SCAN single point, 4 runs (18 atoms): from 32 s (144 k-points, light settings) to 58 s (40 k-points, spin-polarised) on 4 vCPUs (Intel Xeon), summing to 3.1 min.", "r²SCAN single point, 10 runs: from 13 s (18 atoms, 108 k-points, spin-polarised, light settings) to 85 s (36 atoms, 72 k-points, spin-polarised, light settings) on 16 vCPUs, summing to 5.7 min.", "r²SCAN relaxation, 3 runs (18 atoms): from 15 s (81 k-points, 2 steps) to 33 s (144 k-points, 7 steps) on 16 vCPUs (Intel Xeon), summing to 73 s.", "r²SCAN single point with band energies (18 atoms, 180 k-points, bands at 160 k-points): 20 s on 16 vCPUs (AMD EPYC).", "r²SCAN single point with density of states (18 atoms, 96 k-points, 768-point k-mesh for the density of states): 36 s on 16 vCPUs (Intel Xeon).", "r²SCAN+SOC single point with density of states (18 atoms, 96 k-points, 768-point k-mesh for the density of states): 1.7 min on 16 vCPUs (Intel Xeon).", "Together these used 2.8 vCPU-hours."]}}